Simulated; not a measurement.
{"formula": "MgCdS2", "space_group": "P-4m2", "property": "surface energy and band edges", "of": {"face": "(0 0 1)", "termination": "half a plane of Cd, with S at 1.51 Å beneath it as cut"}, "method": {"name": "r²SCAN on a slab, with HSE06 for the band edges that are marked so", "program": "dft", "known_error": "In our tests on ten faces, ionisation energies were on average 0.4 eV off in HSE06 and 0.8 in r²SCAN, and up to 1.1 and 1.7 too low (MgO), and seven faces' affinities 0.3 and 0.4 eV off on average, and up to 0.9 and 1.2; the surface energy is untested."}, "notes": ["The cut leaves half of one plane on each side, and a face that ends in a whole plane can have very different values.", "The cut breaks 12.0 Cd–S (2.54 Å) bonds per nm², for the two new faces together.", "The slab is bare and stoichiometric. A learned potential (PET-OMat) chose its cut and starting positions, from which r²SCAN relaxed it, with its middle held. A reconstruction may have been missed.", "The remaining notes are on the crystal's structure and ground state.", "The gap in r²SCAN is typically 20 to 30% too narrow, by our tests."], "caution": "Some of these results are doubtful; see the notes after them.", "structure": {"cell": {"a": 4.087, "c": 5.743}, "sites": [["Mg", "1a", 0, 0, 0], ["Cd", "1c", 0.5, 0.5, 0.5], ["S", "2g", 0, 0.5, 0.2367]], "relaxed_in": "r²SCAN", "starting_structure": "a calculated one from the Alexandria database", "slab": {"atoms": 32, "thickness_A": 23.0, "surface_cell": {"a": 5.78, "b": 5.78, "gamma": 90.0}}}, "values": {"surface_energy_J_per_m2": 0.69, "ionisation_energy_eV": 6.19, "electron_affinity_eV": 3.56, "ionisation_energy_hse06_eV": 6.53, "electron_affinity_hse06_eV": 3.38, "gap_at_face_eV": 2.63, "tensile_surface_stress_averaged_over_directions_N_per_m": -0.3, "outer_atoms_move_out_from_slab_middle_A": {"Cd": -1.16}}, "ground_state": {"method": "r²SCAN", "program": "dft", "energy_above_hull_meV_per_atom": 17, "magnetic_order": "none"}, "notes_on_the_results": {"notes": ["Relaxing moves Cd atoms by up to 1.2 Å, so the values are of a face that has rearranged, and may no longer end as it was cut.", "The remaining notes are on the crystal's structure and ground state.", "Learned potentials relaxed some other structures of this formula and put them higher, and DFT didn't calculate them, so one may still be lower."]}, "run_times": {"this_property": ["The learned potential PET-OMat, first guess at the structure, which DFT may not use (4 atoms): 9 s on 4 vCPUs (AMD EPYC).", "The learned potential PET-OMat, screening and relaxations of candidate slabs, 3 runs (at most 128 atoms): from 23 s (1 face) to 2.1 min (12 faces) on 16 vCPUs, summing to 3.1 min.", "r²SCAN single point, 12 runs: from 7 s (4 atoms, 120 k-points) to 51 s (28 atoms, 12 k-points, cell with vacuum) on 4 vCPUs (AMD EPYC), summing to 5.2 min.", "r²SCAN single point (40 atoms, 12 k-points, cell with vacuum): 30 s on 16 vCPUs (AMD EPYC).", "r²SCAN relaxation in a fixed cell, 6 runs (cell with vacuum): from 10 s (16 atoms, 12 k-points, 4 steps) to 25 s (40 atoms, 6 k-points, 5 steps) on 16 vCPUs (AMD EPYC), summing to 95 s.", "r²SCAN single point with band energies, 3 runs (cell with vacuum): from 30 s (24 atoms, 20 k-points, bands at 33 k-points) to 78 s (40 atoms, 12 k-points, bands at 22 k-points) on 16 vCPUs (AMD EPYC), summing to 2.3 min.", "r²SCAN single point with band energies, 2 runs (4 atoms, bands at 1 k-point): 6 s (108 k-points) and 6 s (72 k-points) on 4 vCPUs (AMD EPYC).", "HSE06 single point with band energies (4 atoms, 108 k-points, bands at 1 k-point): 14 s on 16 vCPUs (AMD EPYC).", "HSE06 single point, 3 runs (cell with vacuum): from 94 s (16 atoms, 9 k-points) to 6.5 min (28 atoms, 6 k-points) on 16 vCPUs (AMD EPYC), summing to 12 min.", "Together these used 5.6 vCPU-hours.", "These runs were for 3 cuts of its faces together."]}}